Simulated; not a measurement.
{"material": "amorphous Al₄₀Si₃₃Sc₂₇ oxide", "family": "silicate, aluminate and oxynitride glasses", "design": {"Al": 40, "Mg": 0, "Sr": 0, "La": 0, "Y": 0, "Sc": 27, "Ta": 0, "Ti": 0, "nitrogen": 0}, "nominal_atomic_percent": {"Al": 15.01, "Si": 12.38, "Sc": 10.13, "O": 62.48}, "method": "A learned potential (a NEP fitted to r²SCAN) cooled 16 melts of about 399 atoms from 3584 K at 7 K/ps in LAMMPS. Anions were kept from pairing in the melts, and any percentage of N in the name is of the anions. The densities and neighbours are the potential's, at 300 K, over the 16 that stayed amorphous. The mean coordination counts the anions around a cation, which lie within 2.4 Å of Al, 2.75 Å of Sc and 2.1 Å of Si. The neighbours are counted in the same way. The rest are means over small cells, which the potential quenched faster. r²SCAN in the DFT code relaxed the atoms without spin, in a cell whose volume the potential had set, and HSE06 was run on the result. A gap lies between a cell's highest filled and lowest empty levels at Γ, so tail and defect states count. The formation energy is from the elements' crystals and O₂ and N₂ molecules, with no correction. The quench is many orders of magnitude faster than any real melt's, and the glass has no hydrogen or pores, so a deposited film may be denser or lighter. This composition may crystallise or unmix when it is really melted.", "check_against_measurements": {"summary": "This method's density was compared with 56 measurements on bulk silicate, aluminate and oxynitride glasses, of which 23 were new after the potential's last refit. It was 4% low on average and 11% low at worst, in the only glass with Ta, and a change between two glasses was off by 3.7% (root mean square). Only one glass had Ti, and every one with nitrogen also had Mg, Sr, Sc, Y or La. The number density is the same quantity over the known mean mass, so it has the same errors. No deposited film was compared, and nor was any gap, formation energy or coordination number.", "properties": {"density": {"bar": "met", "least_change_taken_as_resolved": "8%"}, "number density": {"bar": "met", "least_change_taken_as_resolved": "8%"}}}, "density_g_per_cm3": {"mean": 2.885, "standard_error": 0.013}, "atoms_per_nm3": {"mean": 78.699, "standard_error": 0.349}, "mean_coordination": {"mean": 4.616, "standard_error": 0.008}, "formation_energy_ev_per_atom": {"mean": -3.187, "standard_error": 0.004}, "r2scan_gap_ev": {"mean": 4.32, "standard_error": 0.137}, "hse06_gap_ev": {"mean": 5.634, "standard_error": 0.115}, "each_glass_density_g_per_cm3": [2.806, 2.903, 2.848, 2.84, 2.863, 2.833, 2.839, 2.944, 2.959, 2.946, 2.956, 2.907, 2.833, 2.945, 2.842, 2.896], "neighbours": {"Al": {"O": {"number": 4.323, "distance_angstrom": 1.808}}, "Sc": {"O": {"number": 5.798, "distance_angstrom": 2.168}}, "Si": {"O": {"number": 4.006, "distance_angstrom": 1.634}}}, "small_cells": {"asked": 6, "relaxed": 6, "with_hse06": 6, "whose_relaxation_ended_early": 0, "with_crystalline_order": 0}, "run_times": ["a learned potential's quench at 7 K/ps in LAMMPS, 4 melts to a run, 4 runs (397 to 400 atoms): 3,647 to 4,753 s each on 4 vCPUs (AMD EPYC).", "a learned potential's quench of 6 small cells in LAMMPS (80 atoms): 310 s on 4 vCPUs (AMD EPYC).", "r²SCAN relaxation, 6 runs (80 atoms): 17 to 115 s each on 16 vCPUs (AMD EPYC, Intel Xeon).", "r²SCAN single point, 6 runs (80 atoms): 6 to 14 s each on 16 vCPUs (AMD EPYC, Intel Xeon).", "HSE06 single point, 6 runs (80 atoms): 16 to 24 s each on 16 vCPUs (AMD EPYC)."]}